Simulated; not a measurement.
{"material": "amorphous SiO₂/largely crystalline HfO₂ with an oxide layer of 75% Ce and 25% Gd", "family": "dipole layers between amorphous silica and largely crystalline hafnia", "design": {"dopant": "Ce", "codopant": "Gd", "share": 25}, "added_cations_1e14_per_cm2": {"Ce": 5.44, "Gd": 1.81}, "method": "Learned potentials made this structure. NEP89 quenched the two films, and PET-MAD relaxed them, and then, with every mass set to 25 u, melted the middle of the stack at 5000 K, held it at 3200 K for 4.5 ps, cooled it to 1400 K in 9 ps and then to 100 K, and relaxed it. r²SCAN in VASP at 420 eV (PAW, Γ point, dipole correction) then relaxed it for up to 12 steps, towards 0.12 eV/Å. Atoms tagged 0 stayed where the potentials put them, and those tagged 2 moved as one body. A threshold shift is the vacuum step of a blank, which is the same stack with a layer of HfO₂, less this stack's. The learned potential is poor for open 4f shells, so it melted Y in place of Gd, and only the DFT relaxation tells the two apart. There Gd is trivalent, with its 4f electrons held in the core, so their levels are left out of the gap. Our DFT code has no PAW file of Eu, Gd or Yb with 4f in the core, so VASP calculated these cells. The undoped ones are our DFT code's.", "check_against_measurements": "This method missed its check: for six elements, differences between mean shifts were 0.32 V off, where 0.25 was allowed and predicting no change gives 0.44. That supports a large change's direction, and not its size. The other quantities are unchecked. No measured shift was compared for Ce. Measured with Gd alone, in other stacks: about −0.35 V from a cap of unknown dose, though +0.11 V without the gate's silicon overlayer (Caraveo-Frescas et al., Applied Physics Letters, 2012).", "limits": "There is no silicon channel, gate metal or fixed charge, and the layer was put at the interface by hand. The potentials have no explicit long-range electrostatics. PET-MAD's energies favour large dipoles more than r²SCAN's do, so it probably exaggerates differences between layers. The slab's free faces can set its gap. The melt's height is fixed by an assumed volume for each oxide, which the added thickness mostly repeats.", "note": "This is one small glass. Its step scatters from glass to glass by 0.6 to 1.2 V, depending on the layer, so only the mean of many is a prediction. A state's shares are of its weight inside VASP's PAW spheres, and another division would give other shares.", "zero_of_the_shifts": "The blank only adds HfO₂ to HfO₂, which should shift nothing, yet its vacuum step lies 0.26 ± 0.05 V from that of the stack with no layer, for an unknown cause. So the zero of these shifts is unsure by about that much, and those from the blank were mostly more negative than the measured ones.", "threshold_shift_of_all_cells_V": {"mean": -0.508, "standard_error": 0.065, "cells": 121, "mean_from_the_stack_with_no_layer": -0.233}, "r2SCAN": {"vacuum_step_hafnia_less_silica_eV": -0.964, "slab_gap_eV": 1.692, "highest_filled_state_shares": {"O": 0.91, "Si": 0.0, "Hf": 0.03, "Ce": 0.04, "Gd": 0.01}, "lowest_empty_state_shares": {"O": 0.01, "Si": 0.0, "Hf": 0.0, "Ce": 0.98, "Gd": 0.0}, "threshold_shift_V": -0.451, "largest_force_left_eV_per_angstrom": 0.24, "dopants": {"Ce": {"effective_coordination_number": 5.6, "oxygen_bond_angstrom": 2.255, "share_of_its_oxygens_on_Si": 0.1, "share_of_its_oxygens_on_Hf": 0.87}, "Gd": {"effective_coordination_number": 4.75, "oxygen_bond_angstrom": 2.247, "share_of_its_oxygens_on_Si": 0.27, "share_of_its_oxygens_on_Hf": 0.73}}, "Si_O_Si_bridges": 44, "oxygens_on_one_Si": 8, "O_O_bonds": 0}, "structure_from_the_learned_potentials": {"cell_angstrom": [10.5, 10.5, 29.0], "elements": "O O O O O Si Si O Si Si Si O Si Si O O O Si O Si Si O O Si Si Si O O O O O Si O O O O O O O O Si O O O Si O O O O O O O O Si O O O Si Si O Si Si Si O Si O Si O O O O O Hf O O O Hf O Hf O O O O O O O Hf O O O Hf Hf O O O O Hf O O O O O O Hf Hf O Hf O Hf O O Hf O O Hf Hf O O Hf O Hf O Hf O Hf O Hf O O Hf O Hf O O Hf O O O O O O O Hf Hf Ce O Ce O Ce O Ce O Ce O Ce O O O O O O O Gd Gd O O O", "tags": "10101100000011110010110100110001001100111010000101011100101101001011011021122222121211221221222121211111111222211122211221121112221212122121121111111111111111111111111", "positions_angstrom": [[9.296, 7.448, 9.797], [6.463, 9.793, 5.04], [6.914, 4.107, 12.367], [7.145, 3.904, 5.42], [4.616, 3.498, 13.51], [9.287, 0.834, 8.771], [5.062, 9.721, 5.878], [4.737, 3.018, 5.964], [2.286, 0.317, 5.957], [1.471, 7.931, 7.226], [6.609, 5.971, 8.313], [3.157, 4.156, 7.694], [8.054, 5.128, 13.057], [8.518, 6.175, 10.39], [1.152, 8.173, 8.815], [9.352, 4.174, 13.34], [5.326, 6.929, 7.938], [5.747, 4.28, 6.155], [2.629, 7.167, 11.772], [3.699, 2.698, 7.153], [10.466, 8.575, 9.848], [5.089, 3.062, 10.824], [3.79, 0.089, 5.321], [2.857, 5.6, 11.491], [8.681, 3.822, 5.988], [6.807, 9.943, 8.307], [9.838, 10.039, 9.551], [4.912, 9.329, 12.27], [4.597, 8.189, 5.768], [6.177, 4.528, 7.706], [0.676, 4.201, 8.332], [4.123, 2.105, 9.939], [8.748, 3.639, 7.608], [8.982, 10.395, 5.1], [8.418, 6.293, 11.99], [6.978, 6.041, 9.866], [1.889, 9.407, 6.669], [8.011, 6.479, 7.592], [9.681, 2.22, 9.571], [7.671, 0.797, 8.661], [2.183, 4.124, 8.995], [4.516, 2.015, 8.372], [4.136, 8.6, 14.793], [9.978, 0.842, 7.317], [9.97, 1.032, 5.701], [5.452, 10.163, 7.417], [8.366, 7.775, 5.277], [2.595, 2.772, 9.875], [2.732, 6.909, 6.974], [0.489, 8.65, 11.36], [0.962, 0.732, 5.093], [0.577, 7.008, 13.471], [1.848, 4.706, 12.375], [1.41, 7.95, 12.48], [9.45, 2.54, 5.341], [2.49, 1.681, 6.831], [4.456, 5.367, 11.745], [7.912, 9.303, 5.618], [5.653, 10.282, 11.12], [6.269, 9.443, 9.784], [9.066, 6.73, 6.332], [5.251, 4.003, 12.132], [4.341, 6.862, 6.629], [4.889, 5.607, 5.724], [3.845, 9.548, 13.493], [9.337, 5.275, 5.65], [9.723, 3.715, 8.885], [3.6, 0.608, 13.834], [0.046, 7.358, 6.662], [2.484, 5.394, 9.916], [9.243, 4.763, 10.014], [7.828, 9.237, 7.252], [9.621, 9.431, 22.42], [1.69, 9.3, 19.188], [1.351, 0.68, 16.242], [0.234, 0.682, 22.141], [6.953, 7.681, 23.511], [5.801, 2.431, 23.951], [4.362, 2.429, 22.431], [2.993, 9.423, 23.893], [7.3, 5.989, 17.075], [0.549, 5.932, 23.957], [9.544, 9.332, 15.536], [5.802, 5.935, 23.951], [7.048, 9.093, 16.174], [2.659, 5.661, 14.852], [6.954, 4.182, 23.517], [2.992, 5.926, 23.905], [3.527, 2.75, 16.564], [0.235, 4.18, 22.144], [9.618, 2.432, 22.423], [8.367, 7.49, 19.774], [2.956, 0.68, 21.946], [5.482, 4.179, 22.135], [2.993, 2.422, 23.91], [1.777, 4.562, 17.45], [9.62, 5.932, 22.419], [9.152, 0.254, 17.89], [0.55, 2.429, 23.96], [1.61, 2.348, 18.889], [4.207, 6.125, 20.203], [6.487, 0.97, 16.89], [1.457, 3.207, 14.846], [5.352, 2.473, 17.658], [1.222, 2.643, 16.872], [1.517, 7.549, 16.775], [4.103, 4.142, 15.313], [5.483, 7.678, 22.125], [4.364, 5.928, 22.43], [2.959, 7.667, 21.945], [8.24, 2.435, 23.889], [5.629, 6.124, 18.321], [5.97, 3.526, 16.028], [1.626, 6.272, 19.406], [1.702, 7.677, 23.53], [1.7, 4.176, 23.536], [8.209, 4.181, 21.932], [7.98, 1.67, 14.595], [2.958, 7.763, 19.773], [8.209, 0.686, 21.932], [6.95, 0.682, 23.514], [10.082, 5.636, 15.789], [8.459, 0.652, 19.735], [8.24, 9.432, 23.881], [0.391, 6.002, 17.747], [4.088, 7.69, 17.968], [3.319, 7.221, 15.965], [2.957, 4.169, 21.952], [0.55, 9.429, 23.958], [4.366, 9.428, 22.423], [9.287, 2.413, 20.31], [1.702, 0.677, 23.532], [6.637, 7.999, 18.873], [0.237, 7.682, 22.136], [8.373, 4.199, 19.742], [5.802, 9.431, 23.944], [8.241, 5.935, 23.883], [4.735, 4.298, 18.48], [8.211, 7.679, 21.929], [9.206, 9.353, 20.292], [9.52, 5.926, 20.337], [5.48, 0.681, 22.129], [8.216, 0.368, 16.04], [0.788, 5.046, 14.061], [2.85, 4.269, 19.561], [9.502, 7.605, 18.002], [8.338, 7.444, 15.795], [7.037, 5.729, 19.767], [8.194, 3.939, 16.291], [4.338, 0.636, 10.565], [5.626, 9.68, 18.015], [4.005, 2.442, 20.283], [2.762, 0.686, 19.71], [9.724, 2.482, 16.473], [1.477, 1.025, 13.997], [9.527, 4.552, 18.152], [6.838, 0.653, 11.755], [10.408, 1.192, 12.833], [4.153, 9.402, 20.266], [7.243, 3.158, 18.407], [4.721, 5.852, 16.327], [4.149, 0.747, 18.064], [0.411, 9.433, 17.342], [8.358, 1.957, 12.58], [6.585, 0.384, 19.488], [7.551, 5.767, 14.427], [2.202, 9.196, 13.205]]}, "structure_after_r2SCAN": {"cell_angstrom": [10.5, 10.5, 29.0], "elements": "O O O O O Si Si O Si Si Si O Si Si O O O Si O Si Si O O Si Si Si O O O O O Si O O O O O O O O Si O O O Si O O O O O O O O Si O O O Si Si O Si Si Si O Si O Si O O O O O Hf O O O Hf O Hf O O O O O O O Hf O O O Hf Hf O O O O Hf O O O O O O Hf Hf O Hf O Hf O O Hf O O Hf Hf O O Hf O Hf O Hf O Hf O Hf O O Hf O Hf O O Hf O O O O O O O Hf Hf Ce O Ce O Ce O Ce O Ce O Ce O O O O O O O Gd Gd O O O", "tags": "10101100000011110010110100110001001100111010000101011100101101001011011021122222121211221221222121211111111222211122211221121112221212122121121111111111111111111111111", "positions_angstrom": [[9.322, 7.464, 9.763], [6.463, 9.793, 5.04], [6.972, 4.182, 12.312], [7.145, 3.904, 5.42], [4.673, 3.565, 13.478], [9.277, 0.84, 8.765], [5.062, 9.721, 5.878], [4.737, 3.018, 5.964], [2.286, 0.317, 5.957], [1.471, 7.931, 7.226], [6.609, 5.971, 8.313], [3.157, 4.156, 7.694], [8.122, 5.176, 13.022], [8.537, 6.204, 10.365], [1.164, 8.196, 8.81], [9.445, 4.256, 13.291], [5.326, 6.929, 7.938], [5.747, 4.28, 6.155], [2.696, 7.239, 11.705], [3.699, 2.698, 7.153], [10.481, 8.598, 9.841], [5.134, 3.101, 10.799], [3.79, 0.089, 5.321], [2.911, 5.665, 11.444], [8.681, 3.822, 5.988], [6.807, 9.943, 8.307], [9.828, 10.05, 9.546], [5.02, 9.352, 12.257], [4.597, 8.189, 5.768], [6.177, 4.528, 7.706], [0.676, 4.201, 8.332], [4.156, 2.132, 9.942], [8.748, 3.639, 7.608], [8.982, 10.395, 5.1], [8.472, 6.352, 11.963], [6.992, 6.06, 9.861], [1.889, 9.407, 6.669], [8.011, 6.479, 7.592], [9.667, 2.227, 9.574], [7.661, 0.811, 8.636], [2.189, 4.136, 8.995], [4.516, 2.015, 8.372], [4.192, 8.621, 14.741], [9.978, 0.842, 7.317], [9.97, 1.032, 5.701], [5.452, 10.163, 7.417], [8.366, 7.775, 5.277], [2.619, 2.792, 9.886], [2.732, 6.909, 6.974], [0.516, 8.686, 11.346], [0.962, 0.732, 5.093], [0.711, 7.109, 13.48], [1.9, 4.785, 12.341], [1.504, 8.039, 12.441], [9.45, 2.54, 5.341], [2.49, 1.681, 6.831], [4.508, 5.417, 11.691], [7.912, 9.303, 5.618], [5.711, 10.309, 11.093], [6.284, 9.434, 9.772], [9.066, 6.73, 6.332], [5.308, 4.057, 12.095], [4.341, 6.862, 6.629], [4.889, 5.607, 5.724], [3.949, 9.598, 13.462], [9.337, 5.275, 5.65], [9.722, 3.721, 8.882], [3.781, 0.659, 13.834], [0.046, 7.358, 6.662], [2.506, 5.426, 9.88], [9.242, 4.774, 10.006], [7.828, 9.237, 7.252], [9.766, 9.522, 22.273], [1.838, 9.374, 19.082], [1.487, 0.793, 16.119], [0.379, 0.772, 21.994], [7.098, 7.772, 23.364], [5.946, 2.522, 23.804], [4.507, 2.52, 22.284], [3.138, 9.513, 23.746], [7.423, 6.061, 16.986], [0.694, 6.022, 23.809], [9.654, 9.423, 15.408], [5.947, 6.025, 23.804], [7.178, 9.188, 16.047], [2.761, 5.702, 14.812], [7.098, 4.272, 23.369], [3.137, 6.017, 23.757], [3.61, 2.852, 16.574], [0.38, 4.27, 21.997], [9.764, 2.522, 22.276], [8.492, 7.588, 19.661], [3.101, 0.77, 21.798], [5.627, 4.27, 21.988], [3.138, 2.512, 23.762], [1.858, 4.639, 17.362], [9.765, 6.022, 22.272], [9.241, 0.293, 17.788], [0.695, 2.519, 23.813], [1.728, 2.412, 18.786], [4.358, 6.223, 20.069], [6.642, 1.093, 16.751], [1.536, 3.302, 14.803], [5.48, 2.517, 17.638], [1.295, 2.716, 16.797], [1.616, 7.579, 16.712], [4.218, 4.201, 15.302], [5.628, 7.768, 21.978], [4.509, 6.018, 22.283], [3.104, 7.758, 21.798], [8.385, 2.526, 23.741], [5.76, 6.217, 18.243], [6.057, 3.576, 15.988], [1.779, 6.338, 19.307], [1.846, 7.767, 23.383], [1.845, 4.267, 23.389], [8.354, 4.272, 21.784], [8.11, 1.73, 14.448], [3.096, 7.848, 19.656], [8.354, 0.776, 21.784], [7.095, 0.773, 23.367], [10.176, 5.722, 15.723], [8.57, 0.751, 19.617], [8.386, 9.523, 23.734], [0.486, 6.076, 17.717], [4.216, 7.78, 17.863], [3.411, 7.246, 15.92], [3.102, 4.26, 21.805], [0.696, 9.52, 23.811], [4.511, 9.518, 22.275], [9.424, 2.504, 20.178], [1.847, 0.768, 23.385], [6.785, 8.087, 18.741], [0.382, 7.773, 21.989], [8.508, 4.284, 19.626], [5.947, 9.522, 23.797], [8.386, 6.026, 23.736], [4.908, 4.388, 18.394], [8.356, 7.77, 21.782], [9.333, 9.449, 20.159], [9.672, 6.024, 20.176], [5.625, 0.772, 21.982], [8.36, 0.47, 15.922], [0.889, 5.14, 14.039], [2.998, 4.342, 19.418], [9.613, 7.678, 17.888], [8.477, 7.515, 15.722], [7.189, 5.826, 19.656], [8.273, 3.994, 16.204], [4.373, 0.665, 10.58], [5.782, 9.755, 17.836], [4.181, 2.518, 20.105], [2.919, 0.75, 19.58], [9.789, 2.477, 16.391], [1.676, 1.197, 13.861], [9.65, 4.594, 18.031], [6.918, 0.695, 11.653], [10.544, 1.248, 12.748], [4.284, 9.472, 20.142], [7.365, 3.241, 18.329], [4.831, 5.913, 16.274], [4.287, 0.782, 17.905], [0.542, 9.514, 17.21], [8.476, 2.022, 12.423], [6.695, 0.555, 19.312], [7.631, 5.804, 14.398], [2.311, 9.315, 13.107]]}, "run_times": ["melt and quench of 2 cells with the learned potential PET-MAD, 64 runs (167 atoms): 2,707 to 6,148 s each on 4 vCPUs (AMD EPYC, Intel Xeon).", "r²SCAN relaxation in VASP, 127 runs (167 atoms): 1,610 to 22,745 s each on 16 vCPUs (AMD EPYC, Intel Xeon).", "HSE06 single point in VASP, 4 runs (167 atoms): 1,684 to 2,945 s each on 16 vCPUs (AMD EPYC, Intel Xeon).", "r²SCAN relaxation in VASP, with no result as it passed its time limit: 24,004 s on 16 vCPUs (Intel Xeon)."]}